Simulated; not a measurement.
{"property": "migration barrier of a dopant or an impurity", "host": "TaC", "host_structure": "rock-salt", "guest": "Zn", "defect": "Zn on a site of Ta, paired with a vacancy of Ta", "definition": "The highest point of the lowest path that was found on which the guest can travel without end in at least one direction, counted from the defect's lowest form (a form is a relaxed local minimum). As for diffusion in equilibrium, the path needn't pass through that form, though a guest that starts there has to get out of it first. Only paths on which the vacancy stays within 4.5 Å of the guest's site count, so the path has any way that the vacancy needs round the guest as well as their exchange. At most one host atom may be on a site of another element, and it has to stay near the guest. It leaves out the energy to form the vacancy.", "method": "Plane-wave PAW DFT in our DFT code, on the host's r²SCAN lattice, with the supercell fixed and all atoms free. Forms were relaxed from many starts and joined by climbing-image elastic bands, in r²SCAN at 420 eV, in 128 sites with 2×2×2 k-points. In all it took 47 relaxations and 70 bands in r²SCAN. r²SCAN's barrier is from single points on the deciding structures, at 520 eV with 4×4×4 k-points. It has no spin polarisation. There is no zero-point, thermal, spin–orbit or added dispersion term.", "known_errors": "r²SCAN missed 10 measured activation energies of solutes in Cu and Al by 0.23 eV on average (at worst 0.56 too low). No other host was checked. The search can miss a lower form or path. A second one, with other random starts and twice the effort, moved 3 of 97 barriers by over 0.1 eV. VASP, on the same structures, came within 0.02 eV of 18 r²SCAN barriers of closed-shell defects in hosts with a gap, on average, and 0.11 at worst.", "doubts": ["Some of these results are doubtful; see the notes after them."], "migration_barrier_eV": {"r2SCAN": 4.64}, "r2SCAN_barrier_is_for_travel": "in all three dimensions", "highest_hop_in_which_the_guest_moves": {"top_over_the_lowest_form_eV": {"r2SCAN": 0.72}, "top_over_its_own_lower_end_in_r2SCAN_as_relaxed_eV": 0.43}, "directions": {"about": "These are r²SCAN's as relaxed, and those by extent count from form A. Directions and planes are in the conventional cell, and stand for their equivalents, which together may span more dimensions than one path does. All but the lowest had a lighter search, and so are upper bounds.", "r2SCAN_barriers_by_extent_of_travel_eV": {"in all three dimensions": 4.49}}, "path": {"about": "Structures and energies here are r²SCAN's as relaxed, before the final single points, and energies count from form A. A letter stands for all of a form's copies by symmetry, and a hop may be taken either way. Up to five of the lowest forms are listed, with those on the path. Other atoms than those named may lie well off their sites.", "forms": {"A": {"r2SCAN_energy_eV": 0.0, "is": "Zn on a site of Ta, with a site of Ta empty 4.5 Å from its own. Nearest to the guest are 6 C at 2.18 to 2.29 Å."}, "B": {"r2SCAN_energy_eV": 0.25, "is": "Zn 0.4 Å from a site of Ta, with a site of Ta empty 3.2 Å from its own. Nearest to the guest are 2 C at 2.06 Å, 2 C at 2.28 Å and 2 C at 2.57 Å."}, "C": {"r2SCAN_energy_eV": 2.07, "is": "Zn 0.5 Å from a site of Ta, with a site of Ta empty 4.5 Å from its own. Nearest to the guest are 4 C at 2.26 to 2.37 Å and 1 C at 2.77 Å."}, "D": {"r2SCAN_energy_eV": 2.18, "is": "Zn 0.3 Å from a site of Ta, with a site of Ta empty 3.2 Å from its own. Nearest to the guest are 7 C at 2.09 to 2.49 Å."}, "E": {"r2SCAN_energy_eV": 2.2, "is": "Zn 0.7 Å from a site of Ta, with a site of Ta empty 3.2 Å from its own. Nearest to the guest are 3 C at 2.13 to 2.33 Å and 1 C at 2.57 Å."}}, "hops": [{"hop": 1, "between": ["B", "B"], "largest_moves": "Ta by 3.0 Å and Zn by 0.4 Å", "r2SCAN_energies_along_it_eV": [0.25, 0.62, 2.22, 4.08, 4.49, 4.3, 2.72, 1.21, 0.41, 0.27], "is_the_highest": true}, {"hop": 2, "between": ["B", "B"], "largest_moves": "Zn by 2.3 Å", "r2SCAN_energies_along_it_eV": [0.25, 0.36, 0.6, 0.69, 0.6, 0.37, 0.29]}], "a_sequence_of_hops_that_repeats": [1, 2], "at_the_highest_saddle": "Nearest to the guest are 5 C at 2.01 to 2.43 Å."}, "r2SCAN_as_relaxed_by_sites_in_the_supercell_eV": {"128": 4.49}, "structures": {"about": "The cells are the host's r²SCAN ones. The atoms are those within 4.5 Å of the guest, in Å from it, as r²SCAN relaxed them. The saddle needn't lie beside the lowest form.", "space_group": "Fm-3m (225)", "conventional_cell_ang": [[4.462, 0.0, 0.0], [0.0, 4.462, 0.0], [0.0, 0.0, 4.462]], "supercell_ang": [[0.0, 8.924, 8.924], [8.924, 0.0, 8.924], [8.924, 8.924, 0.0]], "lowest_form": ["Zn 0.00 0.00 0.00", "C 0.00 -0.01 2.18", "C 0.00 2.27 -0.04", "C -2.27 -0.01 -0.04", "C 2.28 -0.01 -0.04", "C 0.00 -2.28 -0.04", "C 0.00 -0.01 -2.29", "Ta -2.15 -0.01 2.23", "Ta 0.00 2.14 2.24", "Ta 2.15 -0.01 2.23", "Ta 0.00 -2.16 2.23", "Ta 2.22 2.21 -0.05", "Ta -2.22 2.21 -0.04", "Ta -2.21 -2.22 -0.04", "Ta 2.22 -2.22 -0.04", "Ta 0.01 2.19 -2.26", "Ta 2.20 0.00 -2.26", "Ta -2.20 -0.01 -2.26", "Ta 0.00 -2.21 -2.26", "C -2.23 2.22 2.19", "C 2.23 2.22 2.19", "C -2.23 -2.24 2.19", "C 2.23 -2.24 2.19", "C 2.23 2.22 -2.27", "C -2.23 2.22 -2.27", "C -2.23 -2.24 -2.26", "C 2.23 -2.24 -2.27", "Ta 0.00 4.50 -0.04"], "highest_saddle": ["Zn 0.00 0.00 0.00", "C 0.21 -1.99 -0.15", "C -2.09 0.33 -0.15", "C 0.20 0.33 2.12", "C 0.32 0.39 -2.30", "C 2.39 0.36 -0.25", "Ta 1.26 1.95 -1.14", "C -0.03 2.76 0.08", "Ta -2.07 -1.94 -0.15", "Ta 0.21 -1.92 2.12", "Ta -2.01 0.32 2.08", "Ta 0.22 -1.90 -2.40", "Ta 2.47 -1.89 -0.15", "Ta -2.00 0.41 -2.36", "Ta 2.41 0.41 2.04", "Ta -2.07 2.58 -0.19", "Ta 0.25 2.56 2.12", "C -2.02 -1.91 2.07", "C -2.00 -1.88 -2.38", "Ta 2.61 0.16 -2.55", "C 2.43 -1.88 2.06", "C -2.04 2.57 2.10", "C 2.46 -1.95 -2.40", "C -2.06 2.57 -2.38", "C 2.44 2.57 2.12", "Ta 0.23 -4.16 -0.17", "Ta -4.30 0.34 -0.15", "Ta 0.20 0.34 4.36", "C 2.59 2.56 -2.53"]}, "notes_on_the_results": {"doubts": ["The lowest form has the vacancy as far from the guest as the definition allows, so they may repel, and be kept together only by the definition. r²SCAN's barrier counts from a separation of 4.5 Å, and leaves out any work to bring the vacancy there."]}, "warnings_in_any_run_including_those_set_aside": {"cutoff_below_recommended": "The cutoff of 420 eV is below the recommended 500 eV.", "neb_end_point": "The last end point has a residual force of 0.15 eV/Å, so the barrier from this end point is underestimated."}, "run_times": ["a stretch of the search, which is many r²SCAN relaxations and elastic bands, in our DFT code, 10 runs (127 atoms): 1,055 to 6,882 s each on 16 vCPUs (AMD EPYC).", "r²SCAN single point, at the higher cutoff and on the finer mesh, in our DFT code, 4 runs (127 atoms): 347 to 449 s each on 16 vCPUs (AMD EPYC)."]}